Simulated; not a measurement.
{"formula": "Sc16O15", "space_group": "R-3m", "property": "plasma frequency and Fermi velocity", "method": {"name": "r²SCAN", "program": "The DFT code and BoltzTraP2 26.3.1", "known_error": "In our tests on 28 metals, its plasma frequencies missed the measured ones by 13% in the median and were mostly too high, most of all in the magnets Fe and FeSn, at 1.7 and 2.6 times the measured."}, "notes": ["BoltzTraP2 interpolated the bands from 3818 irreducible k-points. The sums over the Fermi surface are at 300 K, without spin–orbit coupling. The plasma frequency is Drude's, unscreened. All electrons are taken to have one mean free path λ, which isn't calculated. Correlations that make electrons heavier are left out."], "values": {"plasma_frequency_eV": 3.52, "rms_fermi_velocity_1e5_m_per_s": 3.32, "resistivity_times_mean_free_path_1e-16_ohm_m2": 14.3, "lowest_plasma_frequency_eV": 3.49, "highest_plasma_frequency_eV": 3.54, "resistivity_times_mean_free_path_along_best_axis_1e-16_ohm_m2": 14.0, "resistivity_times_mean_free_path_along_worst_axis_1e-16_ohm_m2": 14.9}, "structure": {"cell": {"a": 6.297, "c": 30.786}, "sites": [["Sc", "6c", 0, 0, 0.1256], ["Sc", "6c", 0, 0, 0.3765], ["Sc", "18h", 0.1659, 0.8341, 0.2091], ["Sc", "18h", 0.167, 0.833, 0.9581], ["O", "3a", 0, 0, 0], ["O", "6c", 0, 0, 0.2506], ["O", "9d", 0.5, 0, 0.5], ["O", "9e", 0.5, 0, 0], ["O", "18h", 0.1632, 0.8368, 0.0827]], "relaxed_in": "r²SCAN", "starting_structure": "a calculated one from the Materials Project"}, "ground_state": {"method": "r²SCAN", "program": "dft", "energy_above_hull_meV_per_atom": 86, "magnetic_order": "none"}, "notes_on_the_results": {"notes": ["The plasma frequency is 3.54 eV in the ab plane and 3.49 along c, with a root mean square of 3.52. On their own k-mesh, these sums have 0.49 states per eV and atom at the Fermi level.", "The resistivity times λ is 14.0 × 10⁻¹⁶ Ω m² in the ab plane and 14.9 along c, with a harmonic mean of 14.3."]}, "run_times": {"this_property": ["r²SCAN single point with band energies, 12 runs (31 atoms, 196 k-points): from 14 s (bands at 35 k-points) to 3.3 min (bands at 1,909 k-points) on 16 vCPUs (AMD EPYC), summing to 19 min.", "BoltzTraP2, band interpolation and Boltzmann transport, 5 runs (31 atoms): from 3 s (11 bands, 88 irreducible k-points) to 11 s (11 bands, 1,248 irreducible k-points) on 4 vCPUs (AMD EPYC), summing to 29 s.", "BoltzTraP2, band interpolation and Boltzmann transport (31 atoms, 11 bands, 3,818 irreducible k-points): 54 s on 32 vCPUs (AMD EPYC).", "Together these used 5.5 vCPU-hours."]}}